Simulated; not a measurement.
{"formula": "Ta5W11", "space_group": "Pm", "property": "relaxed structure and formation energy", "method": {"name": "r²SCAN", "program": "dft", "known_error": "On alloys and other crystals with few anions or none in our tests, it missed measured formation enthalpies by 0.05 eV per atom and volumes by 1.5% on average. Its competing phases and elements may have used any of our builds. Put on one zero, their energies agreed within 0.13 meV per atom in nine of ten, but about one magnetic run in fifty ended in another state."}, "notes": ["A learned potential took the relaxation's first steps, and DFT finished it. No distortion of lower symmetry was looked for, except any that an order of spins or orbitals brings, so the crystal may be unstable against one.", "The values with spin–orbit coupling rest on a further run, with no atom moved. All the others leave it out.", "The hull is built from a list of measured and predicted phases of these elements, in the same method. Most of those were relaxed by a learned potential and then loosely by DFT, which in a few left the potential's cell as it was.", "In our tests the cohesive energies of 22 transition metals missed by 0.4 eV per atom on average, and a compound carries its elements' errors in proportion.", "The states at the Fermi level are averaged over about 0.1 eV.", "A label such as Ta1 counts that element's sites, in the structure's order.", "The formation energy is relative to bcc Ta and bcc W.", "Our list of phases has no other structure of this formula, so none was compared."], "values": {"formation_energy_eV_per_atom": -0.088, "energy_above_hull_meV_per_atom": 26, "cohesive_energy_eV_per_atom": 8.05, "band_gap_eV": 0.0, "states_at_fermi_level_per_eV_per_atom": 0.37, "unenhanced_sommerfeld_coefficient_mJ_per_K2_per_mol_of_atoms": 0.88, "density_g_per_cm3": 18.5, "volume_Å3_per_atom": 16.42, "magnetic_order": "none", "formation_energy_with_spin_orbit_eV_per_atom": -0.086, "band_gap_with_spin_orbit_eV": 0.0, "states_at_fermi_level_with_spin_orbit_per_eV_per_atom": 0.37, "dimensions_of_bonding": 3, "is_polar": true, "nearest_neighbours_Å": {"Ta–W": 2.74, "W–W": 2.74}, "neighbours": {"Ta1 and Ta2": "10 W (6 at 2.75 to 2.79 and 4 at 3.17 to 3.24 Å) and 4 Ta (2 at 2.81 and 2 at 3.17 to 3.24 Å)", "Ta3": "12 W (6 at 2.74 to 2.77 and 6 at 3.17 to 3.24 Å) and 2 Ta at 2.80 Å", "Ta4": "9 W (5 at 2.78 to 2.79 and 4 at 3.19 to 3.22 Å) and 5 Ta (3 at 2.80 to 2.81 and 2 at 3.18 to 3.22 Å)", "W1, W3 and W4": "10 W (6 at 2.74 to 2.77 and 4 at 3.17 to 3.24 Å) and 4 Ta (2 at 2.78 to 2.79 and 2 at 3.17 to 3.24 Å)", "W2 and W5": "8 W (6 at 2.76 to 2.78 and 2 at 3.17 to 3.23 Å) and 6 Ta (2 at 2.79 and 4 at 3.17 to 3.24 Å)", "W6 and W8": "9 W (5 at 2.76 to 2.78 and 4 at 3.18 to 3.22 Å) and 5 Ta (3 at 2.77 to 2.79 and 2 at 3.19 to 3.22 Å)", "W7": "11 W (5 at 2.74 to 2.77 and 6 at 3.18 to 3.22 Å) and 3 Ta (1 at 2.74, 1 at 2.75 and 1 at 2.77 Å)"}, "lowest_mixture_of_other_formulas": [{"formula": "TaW2", "space_group": "I4/mmm", "share_of_atoms": 0.875, "formation_energy_eV_per_atom": -0.119, "structure_is_from": "OQMD"}, {"formula": "TaW5", "space_group": "Cmmm", "share_of_atoms": 0.125, "formation_energy_eV_per_atom": -0.076, "structure_is_from": "Alexandria"}], "energy_above_that_mixture_meV_per_atom": 26}, "structure": {"cell": {"a": 6.409, "b": 6.396, "c": 6.409, "beta": 90.05}, "sites": [["Ta", "1a", 0, 0, 0], ["Ta", "1a", 0.0006, 0, 0.4942], ["Ta", "1b", 0.4932, 0.5, 0.001], ["Ta", "2c", 0.7455, 0.2514, 0.7461], ["W", "1a", 0.4951, 0, 0.495], ["W", "1a", 0.4949, 0, 0.9997], ["W", "1b", 0.494, 0.5, 0.4952], ["W", "1b", 0.999, 0.5, 0.495], ["W", "1b", 0.9986, 0.5, 0.9997], ["W", "2c", 0.2482, 0.2512, 0.7466], ["W", "2c", 0.2486, 0.2514, 0.2492], ["W", "2c", 0.746, 0.2512, 0.2486]], "relaxed_in": "r²SCAN", "before_relaxation": {"source": "a calculated one from the Alexandria database", "space_group": "Pm", "cell": {"a": 6.439, "b": 6.439, "c": 6.441, "beta": 90.03}, "sites": [["Ta", "1a", 0, 0, 0], ["Ta", "1a", 0.0006, 0, 0.4942], ["Ta", "1b", 0.4934, 0.5, 0.0009], ["Ta", "2c", 0.7455, 0.2514, 0.7461], ["W", "1a", 0.4951, 0, 0.495], ["W", "1a", 0.4949, 0, 0.9996], ["W", "1b", 0.4942, 0.5, 0.4951], ["W", "1b", 0.9991, 0.5, 0.495], ["W", "1b", 0.9988, 0.5, 0.9996], ["W", "2c", 0.2482, 0.2512, 0.7466], ["W", "2c", 0.2486, 0.2513, 0.249], ["W", "2c", 0.746, 0.2512, 0.2486]]}}, "notes_on_the_results": {"notes": ["The relaxed crystal is itself among the listed phases, one from Alexandria.", "No lower state came from starting with parallel spins."]}, "run_times": {"relaxation_and_ground_state": ["The learned potential PET-MAD, first guess at the structure, which DFT may not use (16 atoms): 14 s on 4 vCPUs (AMD EPYC).", "r²SCAN single point, 2 runs (16 atoms): 27 s (36 k-points, spin-polarised) and 30 s (128 k-points, light settings) on 4 vCPUs.", "r²SCAN single point, 3 runs (16 atoms): from 18 s (128 k-points, spin-polarised, light settings) to 30 s (320 k-points) on 16 vCPUs (AMD EPYC), summing to 67 s.", "r²SCAN relaxation, 2 runs (16 atoms): 23 s (128 k-points, 5 steps) and 37 s (320 k-points, 4 steps) on 16 vCPUs (AMD EPYC).", "r²SCAN single point with band energies (16 atoms, 180 k-points, bands at 226 k-points): 2.3 min on 4 vCPUs (Intel Xeon Platinum 8488C).", "r²SCAN single point with density of states (16 atoms, 90 k-points, 720-point k-mesh for the density of states): 47 s on 4 vCPUs (Intel Xeon 6975P-C).", "r²SCAN+SOC single point with density of states (16 atoms, 90 k-points, 720-point k-mesh for the density of states): 2.8 min on 16 vCPUs (AMD EPYC).", "Together these used 95 vCPU-minutes."]}}